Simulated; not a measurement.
{"formula": "K2NaInSb2", "space_group": "Cmce", "property": "refractive index and optical absorption", "method": {"name": "r²SCAN+rVV10 by independent particles, moved to HSE06's gap, without excitons, local fields, phonons or spin–orbit coupling", "program": "dft", "known_error": "In our tests on 54 crystals with direct gaps over 1.2 eV, it missed the refractive index measured below the gap by 3% on average, while Abbe numbers were about a quarter too high, and absorption near the edge was often only half the measured."}, "notes": ["If p, d or f levels of Sb form a band edge, spin–orbit coupling mixes them, which can shrink the spread between polarisations.", "The onsets share the error of HSE06's gap. In our tests on 150 semiconductors to which it gave 1 to 4 eV, HSE06 missed the measured gap by 0.3 eV on average, and was up to about 1 eV too narrow in ionic ones.", "The remaining notes are on the crystal's structure and ground state.", "Without spin–orbit coupling, a narrow gap in r²SCAN+rVV10 of a compound of Sb, Te, Hg or Tl can be too wide as well as too narrow.", "With spin–orbit coupling a gap in r²SCAN+rVV10 is usually too narrow, so it needn't be nearer the real one than the gap without."], "caution": "Some of these results are doubtful; see the notes after them.", "values": {"refractive_index_at_long_wavelengths": 2.92, "electronic_permittivity": 8.51, "refractive_index_at_589_nm": 3.85, "refractive_index_at_589_nm_by_polarisation": {"along a": 4.07, "along b": 3.58, "along c": 3.88}, "birefringence_at_long_wavelengths": 0.208, "birefringence_at_589_nm": 0.491, "abbe_number": null, "onset_of_direct_absorption_at_1_per_μm_eV": 1.4, "onset_above_band_gap_eV": 0.12, "onset_of_direct_absorption_at_10_per_μm_eV": 2.0, "direct_absorption_at_589_nm_per_μm": 19, "efficiency_of_an_ideal_solar_cell_0.5_μm_thick_by_direct_absorption_percent": 29.5}, "structure": {"cell": {"a": 13.997, "b": 16.33, "c": 6.987}, "sites": [["K", "8e", 0.25, 0.1728, 0.25], ["K", "8f", 0, 0.173, 0.7201], ["Na", "8d", 0.3815, 0, 0], ["In", "8d", 0.1326, 0, 0], ["Sb", "8e", 0.25, 0.3941, 0.25], ["Sb", "8f", 0, 0.1058, 0.2059]], "relaxed_in": "r²SCAN+rVV10", "starting_structure": "a calculated one from the Materials Project"}, "ground_state": {"method": "r²SCAN+rVV10", "program": "dft", "energy_above_hull_meV_per_atom": 0, "magnetic_order": "none"}, "notes_on_the_results": {"notes": ["Every transition is moved up by 0.20 eV, which makes the least direct gap 1.27 eV, as in HSE06. That is also its band gap.", "The transition across r²SCAN+rVV10's least direct gap, at Γ, is allowed: its Kane energy 2|p|²/m is 2.11 eV, as a mean over polarisations (0.00 along a, 0.00 along b and 6.3 along c). Another strong transition lies only 0.11 eV higher, and isn't counted.", "Some polarisation reaches 1 per μm at 1.30 eV, and at 1.65 eV all of them do, a spread of 0.35 eV. By axis, it is first reached at 1.40 eV along a, 1.65 eV along b and 1.30 eV along c.", "Up to 8 eV, the mean ε₂, smoothed by 0.1 eV, has peaks of 13 at 3.3 eV and 13 at 4.1 eV.", "Light of 589 nm lies above the direct gap, so the index there is the real part of a complex one, which we haven't tested and which can change fast with the wavelength. The mean index doesn't rise from 656 nm to 486, where it is 3.65 and 3.33, so it has no Abbe number.", "Sunlight (AM1.5G) offers 36.6 mA/cm² above the band gap of 1.27 eV, of which a film 500 nm thick on a mirror, with no reflection at its front, absorbs 32.9. With only the radiative loss of a perfect absorber with that gap, a film's efficiency would be 29.5%.", "Spin–orbit coupling, which is left out, narrows the least direct gap by 0.18 eV, and may move the onsets by as much.", "The remaining notes are on the crystal's structure and ground state.", "The ground state's band edges weren't searched for again with spin–orbit coupling, so its gap with that may be too wide."]}, "run_times": {"this_property": ["HSE06 single point with band energies (24 atoms, 12 k-points, bands at 6 k-points): 32 s on 32 vCPUs (AMD EPYC).", "r²SCAN+rVV10 single point with independent-particle optics (24 atoms, 24 k-points, 137 empty bands, k·p interpolation between the k-points): 10 min on 16 vCPUs (Intel Xeon).", "r²SCAN+rVV10 single point with independent-particle optics (24 atoms, 24 k-points, 1 k-point for the optics, 40 empty bands): 3.9 min on 4 vCPUs (AMD EPYC 7R43).", "Together these used 3.2 vCPU-hours."]}}